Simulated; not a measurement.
{"formula": "MgBr2", "space_group": "P-3m1", "property": "a structure, formation energy and energy above competing phases from up to four learned potentials", "method": {"name": "a look by learned potentials, starting from the crystal as relaxed in r²SCAN+rVV10", "program": "UPET 0.3.1; MACE 0.3.16; ASE 3.30", "run_in": "the learned potential PET-MAD", "as_run": ["Learned potentials relaxed the crystal again, with its symmetry kept, so the structure and all values here come from their relaxations and not from DFT's. They give no moments and no gap. This is PET-MAD's structure."], "in_general": "Up to four learned potentials, and not DFT, relax the crystal, its elements and its likeliest competing phases: PET-MAD 1.6 and PET-OMATPES, which learned r²SCAN, and PET-OMat and MACE-MPA-0, which learned PBE. The first that suits it gives the values. None has dispersion or tells magnetic orders apart. For nine in ten dense, nonmagnetic crystals, volume was within 1% of r²SCAN's, and energy above competing phases within 25 meV per atom. ASE relaxes each structure, and our own scripts compare their energies. A gas is taken as a solid, with a fixed correction to r²SCAN's gas in the potentials that learned that functional.", "caveats": ["This crystal's bonds form no network in three dimensions. If its parts are held together only weakly, the volume can be far off, since the energy then changes little with the gaps between them and no potential has dispersion."]}, "notes": ["potential | learned from | space group | volume (Å³ per atom) | formation energy (eV per atom) | height above the lowest mixture (meV per atom) | height above the formula's lowest other listed structure (meV per atom)", "This crystal's bonds form no network in three dimensions. If its parts are held together only weakly, the volume can be far off, since the energy then changes little with the gaps between them and no potential has dispersion.", "Fixed settings of the potentials' relaxations of a crystal and its competing phases, unless a run says otherwise: BFGS moves the atoms and the cell together, in steps of up to 0.15 Å, until the forces are under 0.003 eV/Å or ten energies in a row lie within 0.04 meV per atom. It stops after 300 steps, or fewer in a cell of over 20 atoms, and has then settled only if its energy moved by under 2 meV per atom in the last fifth of those steps."], "structure": {"cell": {"a": 3.828, "c": 6.262}, "sites": [["Mg", "1a", 0, 0, 0], ["Br", "2d", "1/3", "2/3", 0.2395]], "relaxed_in": "r²SCAN+rVV10", "starting_structure": "a calculated one from the Materials Project"}, "values": {"volume_in_a_learned_potential_at_its_own_relaxed_structure_in_Å³_per_atom": 28.09, "formation_energy_in_a_learned_potential_at_its_own_relaxed_structures_in_eV_per_atom": -1.718, "energy_above_competing_phases_in_a_learned_potential_at_its_own_relaxed_structures_in_meV_per_atom": -915}, "notes_on_the_results": {"notes": ["Learned potentials relaxed the crystal again, with its symmetry kept, so the structure and all values here come from their relaxations and not from DFT's. They give no moments and no gap. This is PET-MAD's structure.", "Relaxed MgBr₂: space group P-3m1, 3 atoms in the primitive cell, 28.09 Å³ per atom, 3.63 g/cm³", "{\"group\": \"P-3m1\", \"cell\": {\"a\": 3.85, \"c\": 6.563}, \"sites\": [[\"Mg\", \"1a\", 0, 0, 0], [\"Br\", \"2d\", \"1/3\", \"2/3\", 0.2282]]}", "Neighbours: Mg has 6 Br at 2.68 Å [MgBr₆ octahedron]. Br has 3 Mg at 2.68 Å. The shortest Mg–Mg distance is 3.85 Å.", "The strongest bonds, judged by their lengths, form layers, and the shortest contact between those is Br–Br at 4.20 Å.", "PET-MAD | r²SCAN | P-3m1 | 28.09 | −1.718 | −915 | 1", "PET-OMATPES | r²SCAN | P-3m1 | 27.76 | −1.721 | −916 | −1", "MACE-MPA-0 | PBE | P-3m1 | 29.47 | −1.505 | −787 | 1", "Each potential's energies are on its own scale. It relaxed the elements too, and the listed phases that were likeliest to compete: one compound of another formula and 2 other structures of this formula. In PET-MAD the energy above these competing phases is −915 meV per atom, which is the height above the mixture. The crystal lies within 5 meV per atom of the lowest other listed structure in that potential, which counts as a tie.", "PET-OMat gave no structure, since the crystal's parts lie further apart than it can feel. Given the above, the following numbers count as no result, and can be far off. PET-OMat, which ended with a gap too wide for it to feel across, gave a volume of 31.30 Å³ per atom, a formation energy of −1.510 eV per atom, a height of −791 meV per atom above the lowest mixture and a height of 0 meV per atom above the formula's lowest other listed structure.", "In each potential, the lowest mixture is 83% MgBr₄ (from Alexandria, space group Cc) and 17% elemental Mg (space group P6_3/mmc), by atoms. In each potential, the formula's lowest other listed structure is MgBr₂ (structure by analogy, space group R-3m).", "Relaxing the crystal took 10 steps in PET-MAD, 10 steps in PET-OMATPES (from PET-MAD's result) and 13 steps in MACE-MPA-0."]}, "run_times": {"this_calculation": ["The learned potentials MACE-MPA-0, PET-MAD, PET-OMat and PET-OMATPES, relaxation in each, 8 runs: from 19 s (3 atoms) to 52 s (10 atoms) on 4 vCPUs, summing to 4.1 min."]}}